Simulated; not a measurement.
{"formula": "BiCu2O4", "space_group": "Fddd", "property": "electric field gradients and quadrupole couplings", "method": {"name": "r²SCAN+U (U = 3 eV on Cu)", "program": "dft", "known_error": "In our tests on 74 crystals, none a known magnet or with a U, 83 quadrupole couplings lay typically 10% from the measured ones, but small ones can be far off, and in four salts with nearly degenerate d orbitals Fe's Mössbauer splittings were mostly 1.6 to 3 times too large."}, "notes": ["The gradients are for atoms at rest. Vzz is the tensor's principal value of largest size. A coupling is the size of eQVzz/h, for the isotope's tabulated quadrupole moment Q (Stone, IAEA, INDC(NDS)-0833, 2021, and for Bi arXiv:2503.19488). The gradients are calculated with harder PAW data than usual, which can change the gradients at elements other than Bi by about a tenth.", "Spin–orbit coupling is left out, which can move the gradients at and beside Bi. In our tests it moved some heavy elements' by next to nothing, and Bi's in Bi₂Se₃ by over half.", "The remaining notes are on the crystal's structure and ground state.", "r²SCAN+U can choose the wrong magnetic order, or give one to a crystal that really has none."], "caution": "Some of these results are doubtful; see the notes after them.", "values": {"sites": {"Bi": {"Vzz_1e21_V_per_m2": 50.5, "asymmetry": 0.19, "Vzz_axis": "along a", "isotope": "209Bi", "quadrupole_coupling_size_MHz": 515, "highest_NQR_line_MHz": 85.6}, "Cu": {"Vzz_1e21_V_per_m2": -12.1, "asymmetry": 0.11, "isotope": "63Cu", "quadrupole_coupling_size_MHz": 64.5, "highest_NQR_line_MHz": 32.3}, "O": {"Vzz_1e21_V_per_m2": -6.06, "asymmetry": 0.88, "isotope": "17O", "quadrupole_coupling_size_MHz": 3.75, "highest_NQR_line_MHz": 1.01}}}, "structure": {"origin_choice": 2, "cell": {"a": 6.754, "b": 9.121, "c": 10.845}, "sites": [["Bi", "8a", 0.125, 0.125, 0.125], ["Cu", "16d", 0.5, 0.5, 0.5], ["O", "32h", 0.0342, 0.29, 0.9846]], "relaxed_in": "r²SCAN+U (U = 3 eV on Cu)", "starting_structure": "a calculated one from the Alexandria database"}, "ground_state": {"method": "r²SCAN+U", "program": "dft", "energy_above_hull_meV_per_atom": 113, "magnetic_order": "antiferromagnetic"}, "notes_on_the_results": {"notes": ["By Löwdin's projections, Bi's p orbital along the axis of Vzz holds 0.51 electrons, and the two across it 0.55 each on average. These counts move charge from anions to cations, so they compare only between sites with like neighbours, and to about 0.03 electron. In our tests an imbalance of under 0.2 electron followed the gradient poorly.", "At Cu and O, a coarser mesh of k-points may change the gradient by up to a quarter, or by 0.04 × 10²¹ V/m² where it is small.", "The gradients are those of the magnetic state, whose order, uneven filling of the orbitals or slight distortion can give a site a gradient or an asymmetry that the structure's symmetry forbids. Where it makes a site's atoms differ, the largest is given. Vzz runs from −6.06 to −5.45 at O. An NQR line leaves out the hyperfine field of that order, which would split it.", "Where the asymmetry is near 1, Vzz's sign and axis say little.", "The remaining notes are on the crystal's structure and ground state.", "Another structure of this formula, one from our own calculations in space group I4_1/a, lies 93 meV per atom below the crystal.", "The electrons with a U may settle in several states, and this is the lowest that a search found in this cell.", "The crystal comes out as a metal with its U, which suits insulators: a U favours moments, and an order of charges or orbitals that would open a gap can be missed."]}, "run_times": {"this_property": ["r²SCAN+U single point with electric field gradients, 2 runs (28 atoms, spin-polarised, 800 eV cutoff): 1.9 min (144 k-points) and 4.5 min (320 k-points) on 16 vCPUs (AMD EPYC).", "r²SCAN+U single point (28 atoms, 288 k-points, spin-polarised): 1.7 min on 16 vCPUs (AMD EPYC).", "Together these used 2.2 vCPU-hours."]}}